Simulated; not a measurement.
{"formula": "Cr2Rh3Ir3", "space_group": "Pm", "property": "relaxed structure and formation energy", "method": {"name": "r²SCAN", "program": "dft", "known_error": "On magnetic metals in our tests, it missed measured formation enthalpies by 0.08 eV per atom and volumes by 2% on average. Its competing phases and elements may have used any of our builds. Put on one zero, their energies agreed within 0.13 meV per atom in nine of ten, but about one magnetic run in fifty ended in another state."}, "notes": ["A learned potential took the relaxation's first steps, and DFT finished it. No distortion of lower symmetry was looked for, except any that an order of spins or orbitals brings, so the crystal may be unstable against one.", "The values with spin–orbit coupling rest on a further run, with no atom moved and the spins started along c. All the others leave it out.", "The hull is built from a list of measured and predicted phases of these elements, in the same method. Most of those were relaxed by a learned potential and then loosely by DFT, which in a few left the potential's cell as it was.", "In our tests the cohesive energies of 22 transition metals missed by 0.4 eV per atom on average, and a compound carries its elements' errors in proportion.", "The states at the Fermi level are averaged over about 0.1 eV.", "A label such as Cr1 counts that element's sites, in the structure's order.", "The formation energy is relative to antiferromagnetic bcc Cr, fcc Rh and fcc Ir.", "r²SCAN puts the magnetic metals Cr, Fe and Co too low in energy beside many of their compounds, so one that has been made can seem unstable, most of all where that element is among its competing phases. In our tests, the formation energies of CoSb, Co₂P, Zr₂Co, HfCo₂, FeGe, FeSi and Cr₃Si lay about 0.1 to 0.2 eV per atom above measured ones, but those of Pt's alloys with Cr or Fe (CrPt₃, FePt, FePt₃ and Fe₃Pt) lay about as far below.", "r²SCAN can give a metal moments that are too large, or that the real one lacks, and can choose the wrong order."], "caution": "Some of these results are doubtful; see the notes after them.", "structure": {"cell": {"a": 5.393, "b": 4.303, "c": 5.404, "beta": 119.82}, "sites": [["Cr", "1a", 0, 0, 0], ["Cr", "1b", 0.3354, 0.5, 0.672], ["Rh", "1a", 0.0035, 0, 0.5032], ["Rh", "1a", 0.4988, 0, 0.5044], ["Rh", "1b", 0.8367, 0.5, 0.1686], ["Ir", "1a", 0.5, 0, 0.9993], ["Ir", "1b", 0.3314, 0.5, 0.1684], ["Ir", "1b", 0.8356, 0.5, 0.6723]], "relaxed_in": "r²SCAN", "before_relaxation": {"source": "a calculated one from the Open Quantum Materials Database", "space_group": "Pm", "cell": {"a": 5.403, "b": 4.292, "c": 5.413, "beta": 119.82}, "sites": [["Cr", "1a", 0, 0, 0], ["Cr", "1b", 0.3341, 0.5, 0.6692], ["Rh", "1a", 0.0041, 0, 0.5022], ["Rh", "1a", 0.4983, 0, 0.5031], ["Rh", "1b", 0.8362, 0.5, 0.1668], ["Ir", "1a", 0.4989, 0, 0.9967], ["Ir", "1b", 0.33, 0.5, 0.1668], ["Ir", "1b", 0.8357, 0.5, 0.6723]]}}, "values": {"formation_energy_eV_per_atom": -0.169, "energy_above_hull_meV_per_atom": 33, "cohesive_energy_eV_per_atom": 5.75, "band_gap_eV": 0.0, "states_at_fermi_level_per_eV_per_atom": 0.9, "unenhanced_sommerfeld_coefficient_mJ_per_K2_per_mol_of_atoms": 2.12, "density_g_per_cm3": 15.1, "volume_Å3_per_atom": 13.6, "magnetic_order": "antiferromagnetic", "kind_of_order_is_decided_in_this_method": false, "net_moment_μB_per_formula_unit": 0.0, "formation_energy_with_spin_orbit_eV_per_atom": -0.173, "band_gap_with_spin_orbit_eV": 0.0, "states_at_fermi_level_with_spin_orbit_per_eV_per_atom": 0.91, "dimensions_of_bonding": 3, "is_polar": true, "nearest_neighbours_Å": {"Cr–Ir": 2.64, "Cr–Rh": 2.65}, "neighbours": {"Cr1 and Cr2": "6 Ir at 2.64 to 2.71 Å and 6 Rh at 2.65 to 2.72 Å [anticuboctahedron]", "Rh1": "4 Cr (2 at 2.65, 1 at 2.69 and 1 at 2.71 Å), 4 Rh (2 at 2.66, 1 at 2.67 and 1 at 2.72 Å) and 4 Ir (2 at 2.67, 1 at 2.69 and 1 at 2.73 Å) [anticuboctahedron]", "Rh2 and Rh3": "4 Cr at 2.65 to 2.72 Å, 6 Ir at 2.67 to 2.73 Å and 2 Rh at 2.66 to 2.72 Å [anticuboctahedron]", "Ir1 and Ir3": "4 Cr at 2.64 to 2.70 Å, 6 Rh at 2.67 to 2.73 Å and 2 Ir at 2.67 to 2.73 Å [anticuboctahedron]", "Ir2": "4 Cr (2 at 2.65, 1 at 2.69 and 1 at 2.71 Å), 4 Rh (3 at 2.67 and 1 at 2.72 Å) and 4 Ir (2 at 2.67, 1 at 2.68 and 1 at 2.73 Å) [anticuboctahedron]"}, "shortest_distances_of_other_pairs_Å": {"Cr–Cr": 3.77}, "lowest_mixture_of_other_formulas": [{"formula": "CrIr3", "space_group": "Pm-3m", "share_of_atoms": 0.5, "formation_energy_eV_per_atom": -0.249, "structure_is_from": "the Materials Project"}, {"formula": "CrRh3", "space_group": "Pm-3m", "share_of_atoms": 0.5, "formation_energy_eV_per_atom": -0.155, "structure_is_from": "the Materials Project"}], "energy_above_that_mixture_meV_per_atom": 33}, "notes_on_the_results": {"notes": ["Another structure of this formula, one from our own calculations in space group Amm2, lies 7 meV per atom below the crystal. That structure has a formation energy of −0.176 eV per atom and 13.6 Å³ per atom, and is listed with 8 atoms in its primitive cell. On its own mesh of k-points, that structure's gap is zero in r²SCAN.", "The magnetic order is undecided, since the lowest states are too close to rank with confidence.", "In its magnetic order, a distortion shifts atoms by up to 0.02 Å, which is averaged out in the structure that is given."]}, "run_times": {"relaxation_and_ground_state": ["The learned potential PET-OMat, first guess at the structure, which DFT may not use (8 atoms): 8 s on 4 vCPUs (Intel Xeon).", "r²SCAN single point (8 atoms, 90 k-points, spin-polarised): 50 s on 4 vCPUs (AMD EPYC).", "r²SCAN single point (8 atoms, 432 k-points, spin-polarised, light settings): 41 s on 16 vCPUs (AMD EPYC).", "r²SCAN relaxation, 8 runs (spin-polarised): from 24 s (8 atoms, 392 k-points, 5 steps) to 2.6 min (32 atoms, 90 k-points, 5 steps) on 16 vCPUs (AMD EPYC), summing to 12 min.", "r²SCAN single point (8 atoms, 432 k-points, light settings): 23 s on 4 vCPUs (AMD EPYC).", "r²SCAN single point, 22 runs (spin-polarised): from 13 s (8 atoms, 420 k-points, light settings) to 1.7 min (32 atoms, 216 k-points) on 16 vCPUs (AMD EPYC), summing to 11 min.", "r²SCAN single point with band energies, 2 runs (16 atoms, 432 k-points, bands at 242 k-points, spin-polarised): 2.9 to 3.0 min each on 16 vCPUs (AMD EPYC).", "r²SCAN single point with density of states (16 atoms, 108 k-points, 864-point k-mesh for the density of states, spin-polarised): 1.8 min on 16 vCPUs (AMD EPYC).", "r²SCAN+SOC single point with density of states (16 atoms, 108 k-points, 864-point k-mesh for the density of states): 8.3 min on 16 vCPUs (AMD EPYC).", "Together these used 11 vCPU-hours."]}}